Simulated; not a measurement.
{"formula": "NH4La(C2O4)(SO4)·H2O", "space_group": "P2_1/c", "property": "effective masses", "method": {"name": "r²SCAN+rVV10 without spin–orbit coupling or phonons, as the bare bands' conductivity masses, averaged over each edge's carriers at 300 K", "program": "The DFT code and BoltzTraP2 26.3.1"}, "notes": ["A carrier's mass is the harmonic mean over directions.", "The distance to the next band is the least at one k-point, among the states within 0.1 eV of the edge.", "A density-of-states mass gives the effective density of states at 300 K, and can lie under the conductivity mass where a band isn't parabolic.", "Coordinates of k are in the reciprocal axes of the conventional cell.", "The remaining notes are on the crystal's structure and ground state.", "The gap in r²SCAN+rVV10 is typically 20 to 30% too narrow, by our tests."], "caution": "Some of these results are doubtful; see the notes after them.", "values": {"electron_mass_mₑ": 5.6, "electron_masses_by_direction_mₑ": {"along b": 2.9, "at 9° from the normal to the bc plane": 8.7, "at 9° from c": 14}, "electron_density_of_states_mass_mₑ": 5.1, "effective_density_of_conduction_states_at_300_K_per_cm3": 2.9e+20, "conduction_bottom_at": "Γ", "distance_to_the_next_conduction_band_eV": 0.0, "hole_mass_mₑ": 19, "hole_masses_by_direction_mₑ": {"at 11° from a": 12, "along b": 20, "at 11° from the normal to the ab plane": 39}, "hole_density_of_states_mass_mₑ": 14, "effective_density_of_valence_states_at_300_K_per_cm3": 1.4e+21, "valence_top_at": "near k = (0.5, 0.4, 0)", "distance_to_the_next_valence_band_eV": 0.0}, "structure": {"cell": {"a": 6.765, "b": 8.737, "c": 14.892, "beta": 112.23}, "sites": [["N", "4e", 0.0263, 0.1438, 0.2944], ["H", "4e", 0.0756, 0.6098, 0.2728], ["H", "4e", 0.0289, 0.0394, 0.9115], ["H", "4e", 0.0659, 0.6706, 0.1658], ["H", "4e", 0.1282, 0.0555, 0.3267], ["H", "4e", 0.1121, 0.236, 0.2862], ["H", "4e", 0.2592, 0.0348, 0.9107], ["La", "4e", 0.329, 0.2415, 0.5816], ["C", "4e", 0.3641, 0.5375, 0.7281], ["C", "4e", 0.4202, 0.045, 0.7846], ["S", "4e", 0.2581, 0.6677, 0.0246], ["O", "4e", 0.0581, 0.7422, 0.96], ["O", "4e", 0.167, 0.0912, 0.9367], ["O", "4e", 0.2208, 0.0404, 0.1659], ["O", "4e", 0.251, 0.5037, -0.0042], ["O", "4e", 0.2826, 0.1373, 0.7334], ["O", "4e", 0.2818, 0.6792, 0.1267], ["O", "4e", 0.348, 0.6048, 0.7992], ["O", "4e", 0.3976, 0.5459, 0.3459], ["O", "4e", 0.4408, 0.7443, 1.0118]], "relaxed_in": "r²SCAN+rVV10", "starting_structure": "a calculated one from the Materials Project"}, "ground_state": {"method": "r²SCAN+rVV10", "program": "dft", "energy_above_hull_meV_per_atom": 24, "magnetic_order": "none"}, "notes_on_the_results": {"notes": ["The valence band comes within 0.02 eV of its top at Γ too.", "The remaining notes are on the crystal's structure and ground state.", "Started from a learned potential's guess instead, DFT relaxes the crystal into another form, with space group P2_1/c and 9.94 Å³ per atom, which is 5 meV per atom lower, and which the energy above the hull doesn't count."], "on_the_method": {"known_error": "We have no test on bands as narrow as its electrons' and holes', whose masses depend strongly on the functional, and whose real carriers often hop as small polarons."}}, "run_times": {"this_property": ["r²SCAN+rVV10 single point with band energies, 6 runs (80 atoms, 12 k-points): from 10 s (bands at 1 k-point) to 2.3 min (bands at 320 k-points) on 16 vCPUs (AMD EPYC), summing to 6.7 min.", "BoltzTraP2, band interpolation and Boltzmann transport (80 atoms, 20 bands, 208 irreducible k-points): 5 s on 4 vCPUs (AMD EPYC).", "Together these used 1.8 vCPU-hours."]}}